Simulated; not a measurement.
{"formula": "BaSm2PtO5", "space_group": "P4/mbm", "property": "point defect", "of": {"defect": "Sm on Pt's site"}, "method": {"name": "HSE06 supercell at one k-point, with the atoms held where r²SCAN left them after a search in PBEsol, and corrected for its size, with the 4f electrons of Sm held in the core, as many as Sm³⁺ has", "program": "VASP 6.6.1, with our DFT code for the band gap and the permittivities, and pydefect 0.10.1 for the correction", "known_error": "This sort of defect wasn't checked systematically, but donors' levels deeper than 0.1 eV were 0.3 eV from measured ones on average, and anion vacancies' 0.5 eV; any level at which the 4f shell of Sm gains or loses an electron is missing, and so is any charge that needs one."}, "notes": ["Charges from +1 to −1 were calculated, in a supercell of 72 atoms whose images lie 11.1 Å apart. There, at one mean-value k-point, away from Γ, VASP relaxed nine defect structures with PBEsol, and then, with r²SCAN, the best at each charge that the defect held. A relaxation stops, often at its first step in the second functional, once it is predicted to gain under 4 meV more in the first or 8 meV in the second, and that gain is counted. One that runs out of steps may have up to 50 meV left. The size correction (after Kumagai and Oba) uses a static permittivity of 23 to 24 by axis.", "This Sm has its usual valence at a charge of +1, so at −1 the last electrons may be trapped on the host's atoms beside it. Only the nearest neighbours are listed, so longer bonds may be left out.", "In such a compound of Pt, HSE06's gap may be too wide as well as too narrow, and the levels' depths err with it.", "The remaining notes are on the crystal's structure and ground state.", "Sm is calculated as trivalent, with its 4f electrons held in the core, so their moment and levels are left out. Its PAW file is pslibrary's, regenerated with an added f projector that was set by agreement with VASP.", "Sm's empty 4f level may really lie below the conduction band, and narrow the gap.", "The gap in r²SCAN is usually too narrow, unless a real 4f level lies inside it.", "With spin–orbit coupling a gap in r²SCAN is usually too narrow, so it needn't be nearer the real one than the gap without.", "The ground state's values with spin–orbit coupling are our DFT code's without it, plus the changes that VASP finds in r²SCAN, since our DFT code can't add it with our PAW files that hold 4f electrons in the core."], "caution": "The crystal's structure or ground state is in some doubt; see the notes after the results.", "values": {"host_band_gap_eV": 3.9, "stable_charges": [1, -1], "transition_levels": [{"charges": "+1/-1", "above_valence_band_eV": 2.87, "below_conduction_band_eV": 1.03}]}, "structure": {"cell": {"a": 6.683, "c": 5.915}, "sites": [["Ba", "2a", 0, 0, 0], ["Sm", "4h", 0.1734, 0.6734, 0.5], ["Pt", "2d", 0, 0.5, 0], ["O", "2b", 0, 0, 0.5], ["O", "8k", 0.3603, 0.8603, 0.256]], "relaxed_in": "r²SCAN", "starting_structure": "a measured one from the Crystallography Open Database"}, "ground_state": {"method": "r²SCAN", "program": "our DFT code", "energy_above_hull_meV_per_atom": 0, "magnetic_order_without_4f_moments": "none"}, "notes_on_the_results": {"notes": ["VASP then ran HSE06 on three of the defect's structures and on the perfect cell, with the atoms held. Those are the states that were stable in r²SCAN or might become so, and the hybrid hasn't tested any other charge. The valence-band top is the perfect cell's highest level, moved by r²SCAN's step from its k-point to the true top, and the gap of 3.9 eV is HSE06's by our DFT code. These values leave out spin–orbit coupling, which narrows the ground state's gap by 0.14 eV. The 4f electrons of Sm are held in the core, so any band edge, level or trapping that they would bring is left out.", "As the Fermi level rises through the gap, the defect's charge goes from +1 to −1. (+1/−1) lies 2.87 eV above the valence-band top and 1.03 eV below the conduction-band bottom. It takes more than one electron at once (negative U), and there the charge 0 lies 0.22 eV higher.", "Counting from the valence-band top, the study from r²SCAN's energies, in the same gap, has (+1/0) at 2.70 eV; (0/−1) unsettled at 3.25 eV. That study's energy at a charge of 0 isn't plain r²SCAN's, whose self-interaction tends to spread a carrier. The trapped electron's energy is taken from its orbital, as calculated in the same structure without that carrier.", "At a charge of +1, it has 6 O at 2.22 to 2.66 Å, where Pt had 4 O at 2.01 Å, and lies 0.7 Å off the site. At a charge of −1, it has 5 O at 2.09 to 2.22 Å, where Pt had 4 O at 2.01 Å, and one O atom has moved 1.8 Å towards the defect's site.", "With self-interaction taken out, the study in r²SCAN traps an electron 1.20 eV from the conduction-band bottom, at a charge of 0. Methods can differ by half an eV or more on such a carrier, even on one structure.", "The remaining notes are on the crystal's structure and ground state.", "The ground state's band edges weren't searched for again with spin–orbit coupling, so its gap with that may be too wide."]}, "run_times": {"this_property": ["Our DFT code, r²SCAN single point (18 atoms, 36 k-points): 8 s on 4 vCPUs (AMD EPYC).", "Our DFT code, HSE06 single point with band energies (18 atoms, 36 k-points, bands at 3 k-points): 2.1 min on 16 vCPUs (AMD EPYC).", "Our DFT code, r²SCAN single point with band energies (18 atoms, 5×5×5 k-mesh, bands at 4 k-points): 15 s on 4 vCPUs (AMD EPYC).", "Our DFT code, r²SCAN DFPT Γ-point phonons, permittivity and Born charges with their ground state (18 atoms, 36 k-points, 128-point k-mesh for the field's response in a reduced basis): 4.1 min on 16 vCPUs (AMD EPYC).", "pydefect, finite-size charge corrections, 17 runs: 2 to 3 s each on 4 vCPUs, summing to 40 s.", "Its runs, timed or not, include those on the perfect crystal, and the semilocal search for the defect's structures."]}}